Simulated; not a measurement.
{"formula": "V3Cr2", "space_group": "I4/mmm", "property": "Bader charges", "method": {"name": "r²SCAN, with Bader's analysis of the density", "program": "our DFT code", "known_error": "In our tests on over 100 crystals, our DFT code's and VASP's mean charges of an element differed by 0.01 e in the median, and by about 0.3 e at most, in perchlorates, where our DFT code's match a calculation with all the electrons."}, "notes": ["Sites are numbered by element in the order of the structure's list, and are given only where an element's atoms differ by 0.05 e or more.", "A Bader charge is not an oxidation state: in a salt it's usually smaller, and in an alloy it also counts how the atoms share the space.", "Our own script averages the atoms' charges, and gives any maximum of the density on a bond between two like atoms of a non-metal or metalloid to those atoms.", "Electrons between the atoms, as in an electride, count as an atom's unless the density has a maximum there.", "The remaining notes are on the crystal's structure and ground state.", "r²SCAN puts the magnetic metals Cr, Fe and Co too low in energy beside many of their compounds, so one that has been made can seem unstable, most of all where that element is among its competing phases.", "r²SCAN can give a metal moments that are too large, or that the real one lacks, and can choose the wrong order."], "structure": {"cell": {"a": 2.929, "c": 14.729}, "sites": [["V", "2a", 0, 0, 0], ["V", "4e", 0, 0, 0.1969], ["Cr", "4e", 0, 0, 0.4]], "relaxed_in": "r²SCAN", "starting_structure": "a calculated one from the Alexandria database"}, "values": {"mean_charges_e": {"V": 0.33, "Cr": -0.5}, "charges_of_unlike_sites_e": {"V1": 0.47, "V2": 0.26}, "mean_basin_volumes_Å3": {"V": 11.8, "Cr": 13.9}}, "ground_state": {"method": "r²SCAN", "program": "our DFT code", "energy_above_hull_meV_per_atom": 19, "magnetic_order": "ferrimagnetic"}, "run_times": {"this_property": ["Our DFT code, r²SCAN single point with Bader charges (5 atoms, 1,600 k-points, spin-polarised): 74 s on 4 vCPUs (AMD EPYC)."]}}